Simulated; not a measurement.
{"step": "Rh(CF3C(O)CC(CF3)O)(CO)2* → Rh(CO)2* + CF3C(O)CC(CF3)O*", "face": "Rh(111)", "about": "Part of a network of reactions for the thermal atomic layer deposition of Rh on itself. The slab was cut from the crystal at rev-vdW-DF2's lattice (a = 3.811 Å), and is 6.6 Å thick, with its lowest 50% of atoms held. In rev-vdW-DF2's tests of this slab with Cl, CO and an adatom, a finer k-mesh than the energies' moved an energy of adsorption by up to 0.01 eV (0.6%), a wider cell (where the site was the same) by 0.04 eV (2.1%), and more held layers by 0.06 eV (3.0%), where the percentages are of those energies' mean size. The clean slab has no moment in rev-vdW-DF2, but r²SCAN+rVV10 has a magnetic state that is 3 meV an atom lower, which isn't used.", "method": "Plane-wave PAW DFT in our DFT code. rev-vdW-DF2 made the structures and vibrations, from starts that learned potentials proposed, and r²SCAN+rVV10, optB88-vdW and RPBE are single points on those structures. optB88-vdW is close kin to rev-vdW-DF2, so their agreement shows little, and RPBE has no dispersion, so it binds large fragments too weakly. A star marks what is adsorbed. Each fragment is alone in its cell on a clean face, where a film that grows is crowded and rough. Energies are electronic, with no zero-point energy unless they say so. The slab is Rh100, with its lowest 50 atoms held, in a cell of 1.57 nm² by 25 Å, with a dipole correction. Its k-mesh is 2×2 shifted for structures and 3×3 for energies, which are extrapolated from a Gaussian smearing of 0.2 eV. Each energy had a search for lower electronic states. rev-vdW-DF2's also tested for a magnet, and the other methods have spin only where it found one. Wavenumbers are with the slab held still, so by the reduced mass the stretch of a bond to one of its atoms is too low, by up to about half where that atom is much the lighter. Reactants and products are each at their lowest found, and apart, from runs that aren't among those timed here. Atoms count as bonded within 1.22 times the sum of their covalent radii plus 0.1 Å, and hollows of different stacking aren't told apart.", "search": "The learned potential PET-MAD began 32 scans, and refined the lowest, which it also tried at 24 other places. Another learned potential climbed from 32 copies of the lowest tops. A second search began from a low pose of Rh(CF3C(O)CC(CF3)O)(CO)2* that DFT had relaxed. DFT tried 5 of the lowest paths, and a lower one may exist. Moves between sites and conformers are taken to be faster than the step. One calculator jumped between all these structures, which is the likely cause of any warning on its trajectory's energy.", "known_errors": ["Against 15 barriers of small molecules on Ru, Rh, Ir and NiAl, derived from measurements (three are those of functionals that match molecular beams, one of them RPBE), the mean absolute error was 0.41 eV (46% of the mean size) in rev-vdW-DF2, 0.50 (55%) in r²SCAN+rVV10, 0.35 (39%) in optB88-vdW and 0.16 (18%) in RPBE. On average rev-vdW-DF2 put the 7 from the gas 0.56 eV (77%) too low, the 5 splittings on the surface 0.29 eV (31%) too low and the 3 recombinations 0.28 eV (22%) too high. In rev-vdW-DF2, 29 differences between them of over 0.2 eV (0.87 on average) were 58% off, and 86% had the right sign. So rev-vdW-DF2 missed our pass mark (0.2 eV and 25%, with differences under 50% off and 85% right in sign). RPBE met it. Trends between faces are barely tested. No measured case had a halogen, a precursor or a large ligand, or was on Mo or a silicide.", "In all 26 whole reactions that were checked against tabulated enthalpies (of metal halides, carbonyls and RuO₄), all four methods put the way from the gaseous precursor to the film too far uphill, by a mean 1.6 to 1.9 eV a molecule (47% to 57% of the mean size). Their spread doesn't show this error, and how it's shared among the steps is unknown.", "A random 162 steps were searched again on PET-MAD alone, about three times as hard and from another seed. In rev-vdW-DF2 its top was over 0.1 eV lower (about 14% of a typical barrier) in 24, and that much higher in 11. Only 10 of the lower ones were converged saddles that lead to the products, and those were at most 0.5 eV lower.", "As a test of the program alone, VASP made r²SCAN+rVV10 single points on the same structures for 1099 steps of smaller fragments without spin. Its barriers differed from our DFT code's by a mean 0.004 eV (0.6% of their mean size), and by at most 0.03."], "outcome": "The top is a saddle that was converged on DFT's forces, with a negative curvature along its mode. DFT relaxations from its two sides gave the structures before and after it. Those could stop at 0.05 eV/Å, so either may be a shelf and no true minimum.", "top_above_the_reactants_eV": {"rev-vdW-DF2": 0.34, "r²SCAN+rVV10": 0.38, "optB88-vdW": 0.31, "RPBE": 0.12, "range": "0.26 eV, 90% of their mean size (0.07 eV without RPBE)"}, "reaction_energy_eV": {"rev-vdW-DF2": 0.03, "r²SCAN+rVV10": 0.06, "optB88-vdW": 0.05, "RPBE": -0.29, "range": "0.35 eV, 326% of their mean size (0.03 eV without RPBE)", "signs": "differ, but only by RPBE's"}, "rates": {"about": "By transition-state theory, at kT/h over the highest in free energy of the top and the two sides, with no tunnelling, diffusion or count of equivalent paths. Where two fragments meet, a constant is per site, and is to be multiplied by both coverages. The adsorbate's atoms vibrate harmonically on a rigid slab, with imaginary modes and those under 50 cm⁻¹ raised to that, which understates the entropy of what is loosely bound.", "°C": [200, 300, 400], "forward": {"rev-vdW-DF2_zero_point_change_to_the_top_eV": 0.02, "rev-vdW-DF2_prefactor_over_the_top_at_300_°C_per_s": "6.1e+12", "log10_rate_constant_per_s": {"rev-vdW-DF2": [9.0, 9.6, 10.1], "r²SCAN+rVV10": [8.5, 9.3, 9.8], "optB88-vdW": [9.2, 9.9, 10.3], "RPBE": [11.3, 11.6, 11.8], "range": [2.8, 2.3, 2.0], "range_without_RPBE": [0.7, 0.6, 0.5]}}, "backward": {"rev-vdW-DF2_zero_point_change_to_the_top_eV": -0.01, "rev-vdW-DF2_prefactor_over_the_top_at_300_°C_per_s": "3.1e+12", "log10_rate_constant_per_s": {"rev-vdW-DF2": [9.3, 9.9, 10.3], "r²SCAN+rVV10": [9.2, 9.8, 10.2], "optB88-vdW": [9.8, 10.3, 10.6], "RPBE": [8.2, 9.0, 9.5], "range": [1.6, 1.3, 1.1], "range_without_RPBE": [0.6, 0.5, 0.4]}}}, "in_rev-vdW-DF2": {"apart": {"Rh(CF3C(O)CC(CF3)O)(CO)2*": "Rh to 3 Rh; C to 1 Rh (×4); C to 3 Rh; O to 1 Rh", "Rh(CO)2*": "Rh to 3 Rh; C to 1 Rh; C to 3 Rh", "CF3C(O)CC(CF3)O*": "O to 1 Rh (×2); C to 2 Rh"}, "along_the_path": {"before": {"eV_against_the_top_on_the_structures_mesh": 0.0, "parting_Rh1–O6_Å": 2.26, "bonded": "Rh to 3 Rh; C to 1 Rh (×3); O to 1 Rh (×2); C to 2 Rh"}, "top": {"eV_against_the_top_on_the_structures_mesh": 0.0, "parting_Rh1–O6_Å": 2.31, "bonded": "Rh to 3 Rh; C to 1 Rh (×3); O to 1 Rh (×2); C to 2 Rh"}, "after": {"eV_against_the_top_on_the_structures_mesh": -0.06, "parting_Rh1–O6_Å": 2.97, "bonded": "Rh to 3 Rh; C to 1 Rh (×2); O to 1 Rh (×2); C to 2 Rh"}}, "at_the_top": {"bonds_to_the_slab_Å": {"Rh1–Rh(s)": [2.53, 2.7, 2.74], "C2–Rh(s)": [1.98], "C4–Rh(s)": [1.95], "O6–Rh(s)": [2.17], "C7–Rh(s)": [2.34], "C8–Rh(s)": [2.09, 2.11], "O10–Rh(s)": [2.07]}, "own_bonds_Å": {"Rh1–C2": 1.97, "C2–O3": 1.18, "Rh1–C4": 2.02, "C4–O5": 1.18, "Rh1–O6": 2.31, "O6–C7": 1.3, "C7–C8": 1.46, "C8–C9": 1.43, "C9–O10": 1.27, "C9–C11": 1.54, "C11–F12": 1.35, "C11–F13": 1.35, "C11–F14": 1.34, "C7–C15": 1.55, "C15–F16": 1.35, "C15–F17": 1.35, "C15–F18": 1.36}, "bader_charge_e": -1.03, "bader_charges_e": {"Rh1": 0.41, "C2": 0.82, "O3": -1.07, "C4": 0.86, "O5": -1.07, "O6": -1.05, "C7": 0.69, "C8": -0.21, "C9": 0.82, "O10": -1.03, "C11": 1.78, "F12": -0.61, "F13": -0.63, "F14": -0.62, "C15": 1.76, "F16": -0.64, "F17": -0.61, "F18": -0.63}, "work_function_eV": {"clean": 5.42, "with_it": 5.76}, "d_band_centre_of_the_bonded_atoms_when_clean_eV": -1.77, "largest_move_of_a_slab_atom_Å": 0.21, "wavenumbers_cm-1": "25 35 46 48 54 57 73 86 92 99 121 134 154 164 167 178 203 209 241 260 277 312 374 389 398 402 414 427 449 463 468 486 491 494 560 574 593 652 678 691 745 816 1026 1065 1087 1111 1127 1133 1204 1252 1347 1417 1793 1814", "structure_Å": "Rh1 0.00 0.00 2.16; C2 0.12 -1.97 2.18; O3 0.13 -2.73 3.08; C4 1.99 0.30 2.02; O5 2.74 0.32 2.93; O6 0.08 2.31 2.22; C7 -0.44 3.50 2.22; C8 -1.75 3.89 1.71; C9 -2.89 4.23 2.51; O10 -3.86 4.94 2.10; C11 -3.06 3.70 3.95; F12 -2.70 4.65 4.84; F13 -2.29 2.61 4.16; F14 -4.34 3.36 4.18; C15 0.32 4.47 3.17; F16 -0.23 5.70 3.21; F17 0.29 3.96 4.42; F18 1.62 4.60 2.82; Rh(s) 0.21 -1.91 0.20; Rh(s) -1.16 0.46 -0.04; Rh(s) 1.69 0.47 0.10; Rh(s) 0.31 2.79 0.12; Rh(s) -2.47 2.78 0.09; Rh(s) -1.14 5.11 0.11; Rh(s) -3.86 5.15 0.04"}}, "notes": ["Whatever has over nine atoms other than H is in a wider cell than the rest. Each energy is taken against its own cell's clean slab."], "doubts": ["Some of these results are doubtful; see the notes after them."], "notes_on_the_results": {"doubts": ["Rh(CO)2* has a ligand that touches its Rh only by another atom than the usual C, which is 2.59 Å away.", "On a rigid slab the saddle has no imaginary mode, so its lowest one is left out of the rates."]}, "run_times": ["a search for a fragment's poses with the learned potential PET-MAD (118 atoms): 1,580 s on 16 vCPUs (Intel Xeon).", "a search for a step's saddles with the learned potential PET-MAD, 2 runs (118 atoms): 1,816 to 2,681 s each on 16 vCPUs (AMD EPYC, Intel Xeon).", "rev-vdW-DF2 search for a saddle and its ends in our DFT code, with the learned potential PET-MAD choosing the steps, 5 runs (118 atoms): 347 to 3,275 s each on 16 vCPUs (AMD EPYC, Intel Xeon).", "rev-vdW-DF2 relaxation of a slab in our DFT code (100 atoms): 59 s on 16 vCPUs (AMD EPYC).", "rev-vdW-DF2 single point on a slab in our DFT code, with a search for lower electronic states, 3 runs (100 to 118 atoms): 37 to 986 s each on 16 vCPUs (AMD EPYC).", "r²SCAN+rVV10 single point on a slab in our DFT code, with a search for lower electronic states, 2 runs (100 to 118 atoms): 352 to 1,401 s each on 16 vCPUs (AMD EPYC, Intel Xeon).", "optB88-vdW single point on a slab in our DFT code, with a search for lower electronic states, 2 runs (100 to 118 atoms): 75 to 187 s each on 16 vCPUs (AMD EPYC).", "RPBE single point on a slab in our DFT code, with a search for lower electronic states, 2 runs (100 to 118 atoms): 57 to 88 s each on 16 vCPUs (AMD EPYC).", "searches for saddles and their ends with a learned potential, and not DFT (118 atoms): 35 s on one shared H100.", "rev-vdW-DF2 force constants of an adsorbate by finite differences in our DFT code, 3 runs (118 atoms): 1,629 to 5,388 s each on 16 vCPUs (AMD EPYC, Intel Xeon)."]}